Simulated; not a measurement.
{"formula": "Ti2V2GeSi", "space_group": "P4mm", "property": "surface energy and work function", "of": {"face": "(0 0 1)", "terminations": ["Ti, with Ge at 0.71 Å beneath it as cut", "Ti, with Si at 0.67 Å beneath it as cut"]}, "method": {"name": "r²SCAN on a slab", "program": "dft", "known_error": "In our r²SCAN tests, work functions were 0.2 eV too low on average and up to 0.7 (37 faces of 16 crystals), and five elements' mean surface energies within 21% of measurement; compounds' are untested."}, "notes": ["The surface stress is rough: in our test on one face of a metal, it went from 0.8 to 1.9 N/m with the mesh and the thickness.", "The cut breaks 31.8 Ti–Ti (3.16 Å), 7.9 Ti–Ge (2.64 Å) and 7.9 Ti–Si (2.60 Å) bonds per nm², for the two new faces together.", "The slab's two sides differ, so its energy and stress are their means, and any pair of numbers is in the order of the terminations.", "The slab is bare and stoichiometric. A learned potential (PET-OMat) chose its cut and starting positions, from which r²SCAN relaxed it, with its middle held. A reconstruction may have been missed, and no other thickness was tried."], "structure": {"cell": {"a": 3.547, "c": 6.988}, "sites": [["Ti", "1a", 0, 0, 0], ["Ti", "1b", 0.5, 0.5, 0.2761], ["V", "2c", 0.5, 0, 0.6464], ["Ge", "1a", 0, 0, 0.3784], ["Si", "1b", 0.5, 0.5, 0.9041]], "relaxed_in": "r²SCAN", "starting_structure": "a calculated one from the Open Quantum Materials Database", "slab": {"atoms": 12, "thickness_A": 14.0, "surface_cell": {"a": 3.55, "b": 3.55, "gamma": 90.0}}}, "values": {"mean_surface_energy_J_per_m2": 2.2, "work_function_eV": [3.14, 3.27], "mean_tensile_surface_stress_averaged_over_directions_N_per_m": -2.3, "outer_atoms_move_out_from_slab_middle_A": [{"Ti": -0.3}, {"Ti": -0.23}]}, "ground_state": {"method": "r²SCAN", "program": "dft", "energy_above_hull_meV_per_atom": 0, "magnetic_order": "none"}, "run_times": {"this_property": ["The learned potential PET-OMat, first guess at the structure, which DFT may not use (6 atoms): 9 s on 4 vCPUs (AMD EPYC).", "The learned potential PET-OMat, screening and relaxations of candidate slabs, 3 runs (at most 112 atoms): from 33 s (1 face) to 3.3 min (12 faces) on 16 vCPUs (AMD EPYC), summing to 4.5 min.", "r²SCAN relaxation in a fixed cell, 4 runs (cell with vacuum): from 14 s (12 atoms, 121 k-points, 5 steps) to 6.7 min (60 atoms, 33 k-points, 6 steps) on 16 vCPUs (Intel Xeon), summing to 10 min.", "r²SCAN single point, 4 runs: from 37 s (6 atoms, 2,560 k-points) to 72 s (6 atoms, 2,352 k-points) on 4 vCPUs (Intel Xeon), summing to 3.4 min.", "r²SCAN single point, 4 runs: from 30 s (24 atoms, 128 k-points, cell with vacuum) to 6.6 min (60 atoms, 64 k-points, cell with vacuum) on 16 vCPUs, summing to 9.7 min.", "Together these used 6.8 vCPU-hours.", "These runs were for 4 cuts of its faces together."]}}